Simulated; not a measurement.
{"formula": "MgZnSe2", "space_group": "Cm", "property": "quasiparticle band gap", "method": {"name": "G₀W₀ from r²SCAN, without phonons or spin–orbit coupling, but for the values that name the coupling", "program": "dft", "known_error": "In our tests on 44 semiconductors without heavy atoms, none an oxide, G₀W₀ from r²SCAN missed the measured band gap by 0.15 eV on average, and was more often too wide."}, "notes": ["For the gap with spin–orbit coupling, each band edge is moved as the coupling moves it in r²SCAN.", "Excitons absorb light below this gap: by some tens of meV in a covalent semiconductor, by up to several tenths of an eV in an oxide, and by 1 to 4 eV where molecular ions or separate groups, such as NO₂⁻ or VO₄³⁻, hold them.", "The DFT code gives the quasiparticle levels, and our own scripts extrapolate them in plane waves and k-points and interpolate them onto a denser mesh of k-points."], "values": {"band_gap_eV": 3.6, "gap_type": "direct", "valence_top_at": "Γ", "conduction_bottom_at": "Γ", "least_direct_gap_eV": 3.6, "numerical_error_eV": 0.07, "quasiparticle_weight_at_valence_top": 0.78, "quasiparticle_weight_at_conduction_bottom": 0.81, "gap_between_the_same_states_in_r²SCAN_eV": 2.55, "gap_between_the_same_states_with_bare_exchange_eV": 9.0, "band_gap_with_spin_orbit_eV": 3.48, "least_direct_gap_with_spin_orbit_eV": 3.48}, "structure": {"cell": {"a": 13.558, "b": 4.078, "c": 7.106, "beta": 99.82}, "sites": [["Mg", "2a", 0, 0, 0], ["Mg", "2a", 0.2461, 0, 0.7402], ["Zn", "2a", 0.4944, 0, 0.492], ["Zn", "2a", 0.7483, 0, 0.2495], ["Se", "2a", 0.1913, 0, 0.0683], ["Se", "2a", 0.4371, 0, 0.8005], ["Se", "2a", 0.6781, 0, 0.5452], ["Se", "2a", 0.932, 0, 0.3161]], "relaxed_in": "r²SCAN+rVV10", "starting_structure": "a calculated one from the Alexandria database"}, "ground_state": {"method": "r²SCAN+rVV10", "program": "dft", "energy_above_hull_meV_per_atom": 26, "band_gap_eV": 2.5, "magnetic_order": "none"}, "notes_on_the_results": {"notes": ["G₀W₀ starts from r²SCAN without rVV10, whose gap on this structure is 2.55 eV.", "On 30 k-points, with the screening and the empty bands cut off at 100 eV, G₀W₀'s gap is an unconverged 3.50 eV. Extrapolating the mesh, from 12 and 30 points, changes that by +0.05 eV. Extrapolating the basis, by runs with harder PAW files and cutoffs of up to 260 eV on a coarser mesh, and by a remainder that is fitted to higher cutoffs in small cells, changes it by +0.05 eV. The numerical error is about ±0.07 eV, mostly from the basis."]}, "run_times": {"this_property": ["G₀W₀@r²SCAN quasiparticle energies with their ground state, 4 runs (8 atoms): from 12 s (6 k-points, 493 bands, 100 eV screening cutoff) to 45 s (6 k-points, 994 bands, 165 eV screening cutoff) on 4 vCPUs (AMD EPYC), summing to 94 s.", "G₀W₀@r²SCAN quasiparticle energies with their ground state, 2 runs (8 atoms): 11 s (30 k-points, 493 bands, 100 eV screening cutoff) and 69 s (6 k-points, 1,905 bands, 260 eV screening cutoff) on 16 vCPUs.", "r²SCAN+rVV10 single point with band energies (8 atoms, 60 k-points, bands at 12 k-points): 7 s on 4 vCPUs (AMD EPYC).", "r²SCAN single point, 2 runs (8 atoms): 10 s (60 k-points) and 20 s (225 k-points) on 4 vCPUs (AMD EPYC).", "r²SCAN single point with band energies, 2 runs (8 atoms, 60 k-points): 9 s (bands at 5 k-points) and 25 s (bands at 108 k-points) on 4 vCPUs (AMD EPYC).", "r²SCAN+SOC single point with band energies (8 atoms, 60 k-points, with a search for the band edges over many further k-points): 22 s on 16 vCPUs (Intel Xeon).", "Together these used 38 vCPU-minutes."]}}